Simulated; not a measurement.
{"formula": "KGaSi", "space_group": "P-6m2", "property": "effective masses", "method": {"name": "r²SCAN without spin–orbit coupling or phonons, as the bare bands' conductivity masses, averaged over each edge's carriers at 300 K", "program": "The DFT code and BoltzTraP2 26.3.1", "known_error": "In our tests against HSE06 with spin–orbit coupling, r²SCAN's mean masses were 8% off for the electrons of 12 semiconductors and 13% off for the holes of nine, which were mostly too light."}, "notes": ["A carrier's mass is the harmonic mean over directions.", "The distance to the next band is the least at one k-point, among the states within 0.1 eV of the edge.", "Spin–orbit coupling splits a degenerate valence top, and can make the holes' density-of-states mass lighter."], "caution": "Some of these results are doubtful; see the notes after them.", "structure": {"cell": {"a": 4.147, "c": 5.444}, "sites": [["K", "1a", 0, 0, 0], ["Ga", "1d", "1/3", "2/3", 0.5], ["Si", "1f", "2/3", "1/3", 0.5]], "relaxed_in": "r²SCAN", "starting_structure": "a calculated one from the Alexandria database"}, "values": {"electron_mass_mₑ": 0.44, "electron_masses_by_direction_mₑ": {"in the ab plane": 0.36, "along c": 0.89}, "electron_density_of_states_mass_mₑ": 1.4, "effective_density_of_conduction_states_at_300_K_per_cm3": 4.3e+19, "conduction_bottom_at": "H", "distance_to_the_next_conduction_band_eV": 1.53, "hole_mass_mₑ": 0.37, "hole_masses_by_direction_mₑ": {"in the ab plane": 0.25, "along c": 4.7}, "hole_density_of_states_mass_mₑ": 1.3, "effective_density_of_valence_states_at_300_K_per_cm3": 3.8e+19, "valence_top_at": "A", "distance_to_the_next_valence_band_eV": 0.0}, "ground_state": {"method": "r²SCAN", "program": "dft", "energy_above_hull_meV_per_atom": 0, "magnetic_order": "none"}, "notes_on_the_results": {"notes": ["Two bands meet at the valence top, to within 5 meV.", "HSE06 puts the conduction bottom at L, so the electrons' masses may differ from these.", "HSE06 puts the valence top at K, so the holes' masses may differ from these.", "The remaining notes are on the crystal's structure and ground state.", "In r²SCAN, a gap as narrow as this crystal's is often half the real one, or less."]}, "run_times": {"this_property": ["r²SCAN single point with band energies, 6 runs (3 atoms, 384 k-points): from 7 s (bands at 70 k-points) to 15 s (bands at 320 k-points) on 4 vCPUs (Intel Xeon), summing to 66 s.", "BoltzTraP2, band interpolation and Boltzmann transport (3 atoms, 3 bands, 649 irreducible k-points): 60 s on 4 vCPUs (Intel Xeon).", "Together these used 8.4 vCPU-minutes."]}}